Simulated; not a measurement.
{"formula": "BaRu2Ge2", "space_group": "Fddd", "property": "Seebeck coefficient against doping and temperature", "of": {"carriers": "holes"}, "method": {"name": "Boltzmann equation at a constant relaxation time, on r²SCAN's bands with spin–orbit coupling", "program": "The DFT code and BoltzTraP2 26.3.1", "known_error": "In our tests on six undoped semimetals at 300 K, it had the wrong sign in four, and missed the measured coefficients by 9 to 177 μV/K. In later tests with the DFT code on ScAs and WSi₂, whose bands overlap by over 1 eV, it had the right signs, and missed their small coefficients by up to 7 μV/K. Our only test on a doped crystal whose bands overlap by over 0.1 eV in r²SCAN was Cu₃SbSe₄, which is really a semiconductor, and there it missed measured coefficients by up to 340 μV/K."}, "notes": ["BoltzTraP2 interpolated the bands from 775 k-points that symmetry leaves distinct, and misses further points near the edges by about 3 meV.", "Each mass is that of one parabolic band with as many holes and the same conductivity or Seebeck coefficient. Those are of the holes alone, and count the undoped crystal's own among them.", "The values without an axis are for grains of all orientations side by side.", "While one sign of carrier conducts, the coefficient depends on how the relaxation time changes with energy, and not on its length. The second set of values has scattering in proportion to the density of states, which in doped crystals missed measurements by more, nearly always falling short, and sometimes had the wrong sign. Among undoped semimetals it had the measured sign in CoSi, NbP, NbAs, TaAs and ScAs, but on r²SCAN's bands not in Fe₂VAl.", "Doping only moves the Fermi level in the static crystal's bands, which is crude at 10²¹ per cm³. Phonon drag and polarons are left out, and whether the crystal can be so doped or so heated isn't calculated."], "caution": "Some of these results are doubtful; see the notes after them.", "structure": {"origin_choice": 2, "cell": {"a": 6.479, "b": 10.573, "c": 12.61}, "sites": [["Ba", "8a", 0.125, 0.125, 0.125], ["Ru", "16g", 0.125, 0.125, 0.5012], ["Ge", "16f", 0.125, 0.4487, 0.125]], "relaxed_in": "r²SCAN", "starting_structure": "a calculated one from the Materials Project"}, "values": {"net_doping_per_cm3": [1e+18, 1e+19, 1e+20, 1e+21], "seebeck_coefficient_microvolt_per_K": {"300 K": [36, 36, 37, 28], "600 K": [30, 31, 33, 40], "900 K": [17, 18, 20, 35]}, "seebeck_coefficient_with_scattering_by_density_of_states_microvolt_per_K": {"300 K": [-5, -4, 2, 23], "600 K": [-8, -8, -5, 18], "900 K": [-6, -6, -4, 10]}, "seebeck_coefficient_by_axis_microvolt_per_K": {"a": {"300 K": [-11, -11, -10, -9], "600 K": [-42, -42, -40, -26], "900 K": [-67, -67, -65, -52]}, "b": {"300 K": [49, 49, 48, 32], "600 K": [56, 56, 57, 53], "900 K": [55, 55, 56, 57]}, "c": {"300 K": [92, 92, 88, 51], "600 K": [102, 102, 101, 78], "900 K": [85, 85, 87, 81]}}, "conductivity_over_relaxation_time_1e18_per_ohm_m_s": {"300 K": [57, 57, 59, 79], "600 K": [62, 62, 64, 78], "900 K": [70, 70, 71, 80]}, "conductivity_over_relaxation_time_by_axis_1e18_per_ohm_m_s": {"a": {"300 K": [59, 58, 58, 55], "600 K": [65, 65, 64, 56], "900 K": [75, 75, 73, 62]}, "b": {"300 K": [81, 82, 86, 120], "600 K": [87, 87, 90, 120], "900 K": [94, 94, 96, 120]}, "c": {"300 K": [30, 31, 34, 61], "600 K": [35, 35, 37, 59], "900 K": [41, 41, 42, 58]}}, "undoped_seebeck_coefficient_microvolt_per_K": {"300 K": 36, "600 K": 30, "900 K": 17}, "undoped_seebeck_coefficient_with_scattering_by_density_of_states_microvolt_per_K": {"300 K": -5, "600 K": -9, "900 K": -6}, "undoped_seebeck_coefficient_by_axis_microvolt_per_K": {"a": {"300 K": -11, "600 K": -42, "900 K": -67}, "b": {"300 K": 49, "600 K": 56, "900 K": 55}, "c": {"300 K": 92, "600 K": 102, "900 K": 85}}, "undoped_conductivity_over_relaxation_time_1e18_per_ohm_m_s": {"300 K": 57, "600 K": 62, "900 K": 70}, "undoped_conductivity_over_relaxation_time_by_axis_1e18_per_ohm_m_s": {"a": {"300 K": 59, "600 K": 65, "900 K": 75}, "b": {"300 K": 81, "600 K": 86, "900 K": 94}, "c": {"300 K": 30, "600 K": 35, "900 K": 41}}, "undoped_carriers_of_each_sign_per_cm3": {"300 K": 5e+20, "600 K": 6.2e+20, "900 K": 8e+20}, "fermi_level_below_the_valence_band_top_eV": {"300 K": [0.05, 0.05, 0.05, 0.12], "600 K": [0.04, 0.04, 0.05, 0.11], "900 K": [0.03, 0.03, 0.04, 0.11]}, "conductivity_mass_in_electron_masses": {"300 K": [0.51, 0.51, 0.51, 0.58], "600 K": [0.58, 0.58, 0.59, 0.65], "900 K": [0.68, 0.68, 0.68, 0.74]}, "seebeck_mass_in_electron_masses": {"300 K": [2.8, 2.8, 2.7, 2.1], "600 K": [2.3, 2.3, 2.3, 1.9], "900 K": [1.9, 1.9, 1.9, 1.7]}, "highest_power_factor_over_relaxation_time_1e10_W_per_m_K2_s": {"300 K": 8.4, "600 K": 12, "900 K": 9.5}, "doping_at_that_power_factor_per_cm3": {"300 K": 3e+20, "600 K": 1e+21, "900 K": 1e+21}, "seebeck_coefficient_at_that_power_factor_microvolt_per_K": {"300 K": 36, "600 K": 40, "900 K": 35}, "overlap_of_these_bands_eV": 0.28}, "ground_state": {"method": "r²SCAN", "program": "dft", "energy_above_hull_meV_per_atom": 0, "magnetic_order": "none"}, "notes_on_the_results": {"notes": ["The undoped crystal's own electrons and holes change the coefficient by 10 μV/K or more up to 10²¹ per cm³ at 300 K, up to 10²¹ at 600 K and up to 10²¹ at 900 K, and the second set's often at heavier doping and lower temperature too. Those values hang on the overlap, and on giving electrons and holes the same relaxation time. HSE06 gives these bands no gap.", "The bands have an overlap of 0.28 eV, against an overlap of 0.30 eV without spin–orbit coupling. A narrow gap or an overlap can change much with the method, and these results with it.", "Within 0.3 eV of their top, the valence bands have maxima at the zone-boundary point k = (0.5, 0.5, 0.5) (2 valleys) and at a point near k = (0.28, 0, 1) (2 valleys, 0.29 eV lower). Here k is in the reciprocal axes of the conventional cell. Valleys with a barrier of under 15 meV between them count as one.", "If the real crystal has a gap, even HSE06 may leave it too narrow or closed, since the structure was relaxed without one, which can move the bonds that set it.", "The undoped values hang on the overlap, and the coefficient above all on the assumption that electrons and holes have the same relaxation time. At 300, 600 and 900 K the two sets disagree even in its sign, so the bands alone don't settle it.", "The highest power factor is sought among the dopings of 10¹⁷ to 10²¹ per cm³ that give the coefficient the carriers' own sign, and leave the Fermi level within 0.5 eV of the overlap. At 600 and 900 K it is still rising at one of those limits. At 300, 600 and 900 K its coefficient is under 100 μV/K in size, so the carriers' own conduction of heat would leave a poor thermoelectric."]}, "run_times": {"this_property": ["r²SCAN+SOC single point with band energies, 5 runs (10 atoms, 240 k-points): from 26 s (bands at 42 k-points) to 87 s (bands at 257 k-points) on 16 vCPUs (AMD EPYC), summing to 4.5 min.", "BoltzTraP2, band interpolation and Boltzmann transport (10 atoms, 12 bands, 775 irreducible k-points): 22 s on 4 vCPUs (AMD EPYC).", "BoltzTraP2, band interpolation and search for valleys (10 atoms, 12 bands, 775 irreducible k-points): 18 s on 4 vCPUs (AMD EPYC).", "Together these used 74 vCPU-minutes."]}}